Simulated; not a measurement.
{"formula": "Fe4CuAl5", "space_group": "P4/mmm", "property": "Bader charges", "method": {"name": "r²SCAN, with Bader's analysis of the density", "program": "our DFT code", "known_error": "In our tests on over 100 crystals, our DFT code's and VASP's mean charges of an element differed by 0.01 e in the median, and by about 0.3 e at most, in perchlorates, where our DFT code's match a calculation with all the electrons."}, "notes": ["Sites are numbered by element in the order of the structure's list, and are given only where an element's atoms differ by 0.05 e or more.", "A Bader charge is not an oxidation state: in a salt it's usually smaller, and in an alloy it also counts how the atoms share the space.", "Our own script averages the atoms' charges, and gives any maximum of the density on a bond between two like atoms of a non-metal or metalloid to those atoms.", "Electrons between the atoms, as in an electride, count as an atom's unless the density has a maximum there.", "The remaining notes are on the crystal's structure and ground state.", "r²SCAN puts the magnetic metals Cr, Fe and Co too low in energy beside many of their compounds, so one that has been made can seem unstable, most of all where that element is among its competing phases.", "r²SCAN can give a metal moments that are too large, or that the real one lacks, and can choose the wrong order."], "caution": "The crystal's structure or ground state is in some doubt; see the notes after the results.", "structure": {"cell": {"a": 2.973, "c": 14.007}, "sites": [["Fe", "2g", 0, 0, 0.2032], ["Fe", "2g", 0, 0, 0.4052], ["Cu", "1a", 0, 0, 0], ["Al", "1d", 0.5, 0.5, 0.5], ["Al", "2h", 0.5, 0.5, 0.1071], ["Al", "2h", 0.5, 0.5, 0.3007]], "relaxed_in": "r²SCAN", "starting_structure": "a calculated one from the Alexandria database"}, "values": {"mean_charges_e": {"Fe": -1.7, "Cu": -1.25, "Al": 1.61}, "charges_of_unlike_sites_e": {"Fe1": -1.88, "Fe2": -1.52, "Al1": 1.7, "Al2": 1.57, "Al3": 1.6}, "mean_basin_volumes_Å3": {"Fe": 18.1, "Cu": 17.2, "Al": 6.9}}, "ground_state": {"method": "r²SCAN", "program": "our DFT code", "energy_above_hull_meV_per_atom": 40, "magnetic_order": "antiferromagnetic"}, "notes_on_the_results": {"notes": ["The remaining notes are on the crystal's structure and ground state.", "Another structure of this formula, one from Alexandria in space group P4/mmm too, with much the same sites but 4% larger in volume, lies 19 meV per atom below the crystal."]}, "run_times": {"this_property": ["Our DFT code, r²SCAN single point with Bader charges (20 atoms, 392 k-points, spin-polarised): 46 s on 16 vCPUs (AMD EPYC)."]}}